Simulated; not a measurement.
{"material": "amorphous In₄₇Hf₂₇Sn₁₉W₇ oxide", "nominal_atomic_percent": {"Hf": 9.52, "In": 16.58, "O": 64.73, "Sn": 6.7, "W": 2.47}, "how_its_cells_were_made": "The learned potential PET-MAD-S 1.6 cooled 6 melts of about 99 atoms (starting temperature 3600 to 4400 K) at 79 to 96 K/ps, with its pressure corrected to DFT's, to 45% of their starting temperature, and then to 300 K in a few ps. VASP, in r²SCAN+rVV10 without spin, then relaxed each glass's atoms and volume at 0 K. Springs kept the hot anions from pairing. So fast a quench leaves more disorder than a real glass has, and the composition may really crystallise or unmix.", "cell": "Number 6 of 6. One cell's values scatter about the glass's.", "atoms_in_the_cell": {"Hf": 9, "In": 16, "O": 65, "Sn": 7, "W": 3}, "structure": {"method": "A learned potential's quench, last relaxed in r²SCAN+rVV10 by our DFT code.", "cubic_cell_side_angstrom": 10.965, "positions_angstrom": {"Hf": [[9.61, 2.87, 0.11], [1.84, 2.9, 2.25], [6.88, 1.41, 4.83], [4.76, 5.35, 2.72], [1.42, 5.99, 7.02], [0.99, 0.73, 9.14], [3.91, 1.41, 8.28], [8.29, 9.48, 3.07], [2.44, 9.63, 6.91]], "In": [[9.79, 1.99, 3.49], [2.25, 6.55, 1.25], [0.02, 5.44, 4.0], [9.07, 5.47, 8.49], [1.32, 2.52, 6.09], [4.86, 5.1, 10.2], [5.75, 8.12, 1.45], [0.67, 8.17, 9.48], [7.51, 0.13, 10.77], [0.89, 8.31, 3.92], [7.79, 8.19, 9.36], [6.69, 2.91, 1.87], [7.54, 4.69, 5.19], [4.97, 7.22, 7.29], [4.08, 8.83, 10.06], [2.0, 0.21, 3.57]], "O": [[5.92, 5.56, 6.34], [9.84, 8.8, 4.1], [4.16, 9.56, 1.03], [3.97, 10.36, 3.72], [0.87, 4.53, 5.71], [0.46, 10.08, 7.83], [9.03, 4.8, 0.97], [6.0, 10.71, 5.67], [6.43, 9.13, 10.67], [0.83, 3.26, 0.24], [10.44, 1.08, 10.53], [7.88, 7.53, 1.7], [10.12, 4.04, 9.52], [2.65, 1.7, 9.68], [10.29, 6.81, 2.35], [2.35, 7.78, 10.6], [1.6, 9.83, 5.13], [0.22, 6.21, 8.66], [3.02, 1.29, 1.83], [1.03, 10.07, 10.38], [6.49, 4.58, 3.34], [5.69, 1.67, 3.3], [4.46, 6.54, 1.01], [0.39, 5.94, 0.18], [5.05, 7.3, 3.42], [0.28, 7.16, 5.72], [2.08, 7.87, 7.78], [8.59, 2.18, 1.69], [2.16, 2.23, 4.16], [1.8, 6.6, 3.29], [8.33, 0.31, 3.92], [1.11, 9.61, 2.31], [10.83, 1.16, 5.15], [5.94, 0.93, 8.38], [8.78, 7.28, 7.6], [8.85, 9.74, 6.46], [8.1, 4.13, 7.3], [0.34, 1.19, 2.22], [6.39, 8.65, 7.79], [6.29, 9.78, 2.73], [10.89, 1.8, 7.78], [5.27, 3.6, 8.62], [8.98, 10.24, 1.29], [0.04, 3.69, 2.94], [1.46, 4.18, 8.21], [8.01, 6.26, 10.13], [7.31, 8.38, 4.7], [3.68, 10.23, 8.54], [9.83, 8.01, 10.67], [2.93, 4.54, 2.11], [2.36, 0.76, 7.1], [2.74, 5.0, 10.33], [3.39, 2.94, 6.89], [5.47, 4.26, 1.0], [4.08, 4.4, 4.58], [4.94, 6.96, 9.3], [8.06, 1.24, 6.87], [3.47, 5.62, 6.97], [5.96, 2.91, 6.1], [9.07, 5.97, 4.86], [8.27, 2.87, 4.57], [4.06, 8.57, 6.0], [5.99, 1.14, 0.71], [8.31, 10.29, 9.03], [7.97, 2.32, 9.95]], "Sn": [[5.33, 9.04, 4.5], [10.02, 0.32, 6.74], [4.73, 0.25, 2.01], [9.1, 7.81, 5.71], [7.07, 10.43, 7.39], [7.08, 2.66, 8.17], [10.93, 10.59, 1.01]], "W": [[4.55, 4.21, 6.25], [1.01, 4.63, 9.93], [9.28, 6.6, 0.89]]}}, "density": {"method": "The volume that VASP's r²SCAN+rVV10 gave after the learned potential's quench.", "known_error": "It was 4% from the measured density (root mean square) in 45 oxide glasses and dense films.", "g_per_cm3": 7.39}, "thermal_conductivity": {"method": "Calculated by the harmonic theory of Allen and Feldman, in r²SCAN+rVV10 without spin, by our plane-wave PAW DFT code. That relaxed the cell's atoms again at its volume, to 0.003 eV/Å, and found its force constants by perturbation theory, at 500 eV and Γ. They were interpolated to 4×4×4 wavevectors, with the long-ranged forces of the Born charges. A mode's diffusivity sums its couplings to the others by the heat flux, and we gave that sum's delta function a Gaussian's standard deviation of 1 meV, which is four spacings of the lower half of the modes. The modes have Bose–Einstein statistics, and the structure is frozen at every temperature. Anharmonicity, the long free paths of sound waves, any electrons' heat and a film's interfaces are left out.", "known_error": "It usually reads low, and it failed its check on films. For about 55 bulk oxide glasses at room temperature, it gave a median 0.8 of the measured value, and 0.65 to 1.1 for eight in ten. About a quarter of those were measured as diffusivities, which we multiplied by our own heat capacities. For 19 oxide and nitride films the median was 0.8 too, but that range was 0.5 to 1.6, and it predicted the changes between one laboratory's films no better than assuming none. In–Zn and In–Ga–Zn oxides read 0.45 to 0.75, and no oxide of Hf or Zr could be checked. Other temperatures are nearly unchecked, and the cold values can be much lower still, as Si₃N₄'s was at 100 K.", "at_300_k_w_per_m_k": 0.729, "along_x_y_and_z_at_300_k_w_per_m_k": [0.68, 0.781, 0.727], "by_temperature_w_per_m_k": {"100 K": 0.396, "150 K": 0.524, "200 K": 0.616, "250 K": 0.682, "300 K": 0.729, "400 K": 0.788, "500 K": 0.82, "600 K": 0.84}}, "dielectric_response": {"method": "Perturbation theory in r²SCAN+rVV10 by our DFT code, on a shifted 2×2×2 mesh, with the ions' part from the harmonic modes at Γ. One soft mode can dominate that part in a cell.", "known_error": "These weren't themselves checked against measurements. In 356 oxide cells both constants were a median 2% above those of a method in VASP, whose static constant erred by about 25% against measured oxides. That one was 1.6 to 1.8 times too high for five of nine films with much La or Zr, and only 0.4 to 0.6 of the four highest measured constants, those of Nb₂O₅, SrTa₂O₆, LaLuO₃ and a bismuth borate.", "electronic_dielectric_constant": 4.28, "static_dielectric_constant": 16.6, "mean_born_charges_e": {"Hf": 4.92, "In": 3.39, "O": -2.24, "Sn": 4.14, "W": 6.11}}, "run_times": ["r²SCAN+rVV10 relaxation, perturbation theory with a field and Allen–Feldman sums in our DFT code (100 atoms): 701 s on 16 vCPUs (AMD EPYC)."]}